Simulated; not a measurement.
{"material": "amorphous SiO₂/largely crystalline HfO₂ with an oxide layer of Sm, at 10.9×10¹⁴ cations/cm²", "family": "thinner and thicker dipole layers between amorphous silica and largely crystalline hafnia", "design": {"dopant": "Sm", "codopant": null, "share": 50, "cations": 12}, "added_cations_1e14_per_cm2": {"Sm": 10.88}, "method": "Learned potentials made this structure. NEP89 quenched the two films, and PET-MAD relaxed them, and then, with every mass set to 25 u, melted the middle of the stack at 5000 K, held it at 3200 K for 4.5 ps, cooled it to 1400 K in 9 ps and then to 100 K, and relaxed it. r²SCAN in our DFT code at 500 eV (PAW, Γ point, dipole correction) then relaxed it for up to 12 steps, towards 0.12 eV/Å. Atoms tagged 0 stayed where the potentials put them, and those tagged 2 moved as one body. The undoped stacks' and crystalline oxides' values were calculated beforehand in our DFT code, with the same PAW files. A threshold shift is the vacuum step of a blank, which is the same stack with a layer of HfO₂, less this stack's. The learned potential is poor for open 4f shells, so it melted Y in place of Sm, and only the DFT relaxation tells the two apart. There Sm is trivalent, with its 4f electrons held in the core, so their levels are left out of the gap. The blank's layer has as many cations as this one. What HSE06 adds to the blank is taken from a blank with eight. No cell was tested for whether bonds still join the silica to the hafnia.", "check_against_measurements": "At this dose the method failed its check. With La, Al and Y, mean shifts from the blank were 0.37 V off, where predicting no shift gives 0.29, though the three came out in the measured order. From the stack with no layer, which wasn't the check's zero, they were 0.20 V off. The measured values were interpolated or scaled from other doses, and the other elements and quantities are unchecked at this one. No measured shift was compared for Sm.", "limits": "There is no silicon channel, gate metal or fixed charge, and the layer was put at the interface by hand. The potentials have no explicit long-range electrostatics. PET-MAD's energies favour large dipoles more than r²SCAN's do, so it probably exaggerates differences between layers. The slab's free faces can set its gap. The melt's height is fixed by an assumed volume for each oxide, which the added thickness mostly repeats.", "note": "This is one small glass. Its step scatters from glass to glass by 0.6 to 1.2 V, depending on the layer, so only the mean of many is a prediction. A state's shares are as our DFT code divides it among the atoms, and another division would give other shares.", "caution": "Some of these results are doubtful; see the notes after them.", "zero_of_the_shifts": "The blank only adds HfO₂ to HfO₂, which should shift nothing, yet its vacuum step lies 0.41 ± 0.05 V from that of the stack with no layer, for an unknown cause. So the zero of these shifts is unsure by about that much, and those from the blank were mostly more negative than the measured ones.", "threshold_shift_of_all_cells_V": {"mean": -0.687, "standard_error": 0.083, "cells": 125, "mean_from_the_stack_with_no_layer": -0.275}, "r2SCAN": {"vacuum_step_hafnia_less_silica_eV": -1.017, "slab_gap_eV": 3.819, "highest_filled_state_shares": {"O": 0.94, "Si": 0.0, "Hf": 0.01, "Sm": 0.04}, "lowest_empty_state_shares": {"O": 0.42, "Si": 0.0, "Hf": 0.52, "Sm": 0.06}, "threshold_shift_V": -0.268, "largest_force_left_eV_per_angstrom": 0.219, "dopants": {"Sm": {"effective_coordination_number": 5.86, "oxygen_bond_angstrom": 2.356, "share_of_its_oxygens_on_Si": 0.29, "share_of_its_oxygens_on_Hf": 0.71}}, "Si_O_Si_bridges": 42, "oxygens_on_one_Si": 12, "O_O_bonds": 0}, "structure_from_the_learned_potentials": {"cell_angstrom": [10.5, 10.5, 31.0], "elements": "O O Si Si Si Si O Si O O O Si O O O O O O O O Si Si Si Si O O O O O O O Si O O O O O O Si O Si O O O Si Si Si Si O O Si Si Si O O O Si O O O O O O Si Si Si O O O O O O Hf O O O Hf O Hf O O Hf Hf O Hf O O O O Hf O Hf Hf O O O O O O O O O O O O O O O O Hf O O Hf Hf O Hf O O O O Hf Hf Hf O Hf Hf Hf Hf O O O O O O Hf O O O O Hf Hf O O Hf Sm Sm O O O Sm Sm O O O O Sm Sm O O O O O O O Sm Sm O Sm Sm O O Sm Sm O", "tags": "010000111110011101010010010000100010011011011011111011111011000100110000112111222221222122211122112221212111111212222112121212211211222112112121111111111111111111111111111111", "positions_angstrom": [[1.488, 1.186, 7.259], [3.648, 1.412, 10.341], [5.208, 3.607, 6.603], [2.001, 6.512, 8.824], [0.108, 1.765, 7.954], [2.524, 10.424, 7.033], [9.726, 2.914, 11.698], [6.12, 1.892, 13.664], [3.51, 3.184, 12.224], [8.534, 0.808, 10.494], [5.421, 1.372, 12.32], [10.142, 4.735, 8.253], [2.964, 9.984, 8.552], [0.75, 5.689, 15.6], [4.512, 9.622, 10.613], [8.957, 1.347, 16.578], [0.076, 7.246, 5.46], [6.617, 5.931, 15.108], [6.92, 10.474, 6.472], [6.962, 9.234, 11.155], [5.449, 0.636, 6.806], [6.545, 5.991, 6.745], [3.943, 4.483, 13.074], [3.738, 6.014, 6.468], [5.057, 3.62, 8.22], [6.531, 3.891, 10.422], [7.717, 6.801, 5.989], [5.443, 2.107, 6.126], [2.614, 6.814, 5.635], [1.752, 9.341, 6.101], [2.53, 7.077, 10.244], [5.653, 4.68, 9.283], [9.348, 0.839, 7.444], [1.266, 7.563, 7.828], [9.471, 8.951, 11.01], [9.539, 5.99, 7.433], [3.376, 6.123, 8.053], [0.842, 8.572, 12.943], [9.611, 4.549, 11.298], [9.103, 8.836, 6.574], [5.479, 8.84, 11.655], [0.296, 1.771, 9.541], [10.342, 3.314, 7.473], [9.291, 10.049, 13.621], [6.84, 4.226, 11.973], [9.23, 7.217, 6.389], [3.813, 1.604, 11.957], [10.176, 9.559, 12.379], [4.384, 5.155, 10.14], [9.332, 4.527, 9.668], [9.955, 1.518, 10.888], [4.172, 0.146, 9.431], [3.855, 6.427, 10.944], [8.194, 5.088, 11.982], [0.278, 5.363, 11.977], [9.11, 4.033, 15.184], [10.066, 4.837, 16.3], [7.96, 9.428, 8.669], [0.302, 0.527, 11.85], [7.01, 1.012, 14.643], [6.523, 4.466, 6.177], [3.907, 4.44, 6.04], [3.986, 0.092, 6.286], [8.207, 9.706, 10.279], [1.427, 7.761, 6.211], [8.323, 10.082, 7.242], [5.546, 4.825, 12.76], [3.266, 5.846, 12.355], [5.176, 6.732, 6.278], [1.083, 5.178, 8.864], [6.45, 5.825, 8.395], [5.37, 0.556, 8.425], [7.189, 1.165, 21.08], [5.838, 5.498, 21.91], [7.384, 4.235, 23.718], [9.238, 5.124, 21.902], [3.646, 1.888, 21.336], [7.493, 8.492, 16.368], [7.385, 8.016, 25.097], [0.39, 6.77, 23.516], [3.885, 4.241, 23.728], [5.635, 5.352, 24.001], [3.883, 8.019, 25.103], [8.585, 10.101, 21.432], [5.635, 0.108, 24.01], [0.385, 4.24, 23.727], [9.134, 1.47, 25.49], [4.664, 1.719, 17.056], [2.134, 1.475, 25.497], [3.884, 2.771, 25.121], [5.635, 1.472, 25.488], [8.521, 7.695, 17.767], [7.331, 4.25, 21.403], [5.858, 2.692, 21.428], [2.135, 9.168, 25.534], [2.134, 3.92, 25.54], [4.707, 7.061, 16.814], [2.121, 7.482, 21.192], [9.131, 3.916, 25.539], [0.387, 9.494, 23.718], [3.877, 1.522, 23.534], [1.733, 5.822, 19.04], [2.133, 6.725, 25.481], [3.681, 3.594, 20.027], [7.383, 1.518, 23.532], [0.979, 1.358, 15.127], [1.701, 2.426, 20.892], [3.178, 4.273, 17.333], [2.503, 0.21, 21.984], [3.647, 0.16, 17.922], [8.717, 2.583, 21.391], [3.873, 6.77, 23.517], [5.211, 7.831, 18.606], [0.386, 8.018, 25.102], [5.637, 9.163, 25.529], [2.135, 0.113, 24.015], [7.385, 9.49, 23.711], [7.323, 4.325, 19.492], [5.256, 8.92, 13.234], [3.883, 9.495, 23.718], [10.001, 9.732, 19.917], [0.384, 2.77, 25.122], [0.579, 6.253, 20.672], [9.136, 6.72, 25.469], [0.153, 3.301, 21.739], [9.135, 5.351, 24.001], [2.134, 5.358, 24.006], [3.021, 9.201, 20.743], [5.869, 10.366, 21.883], [5.638, 3.917, 25.54], [1.392, 9.831, 19.744], [9.746, 7.663, 20.248], [5.633, 6.723, 25.468], [0.386, 1.522, 23.535], [7.384, 2.768, 25.118], [7.186, 8.001, 19.271], [0.024, 4.142, 19.917], [9.133, 9.161, 25.527], [4.864, 8.049, 20.793], [7.05, 4.128, 15.171], [9.136, 0.107, 24.01], [4.881, 5.905, 19.135], [7.383, 6.764, 23.514], [1.856, 3.646, 18.93], [6.787, 0.788, 16.914], [6.939, 8.331, 21.559], [2.154, 1.869, 17.938], [1.778, 4.973, 21.878], [5.158, 7.303, 11.194], [2.648, 6.449, 16.842], [5.78, 7.887, 15.147], [9.817, 9.162, 17.945], [5.379, 9.682, 17.459], [9.921, 1.132, 19.194], [3.389, 8.663, 18.745], [1.392, 6.409, 13.561], [3.832, 5.921, 21.046], [9.123, 5.861, 17.174], [7.096, 1.384, 19.112], [4.004, 0.587, 19.92], [5.238, 2.915, 14.588], [0.184, 3.704, 17.315], [3.148, 4.577, 14.47], [6.926, 3.372, 16.967], [5.295, 3.864, 18.474], [3.028, 2.698, 15.799], [2.664, 7.648, 14.902], [2.198, 9.762, 14.345], [0.45, 0.608, 17.236], [3.056, 0.722, 13.044], [7.266, 3.014, 13.084], [8.815, 2.914, 18.533], [9.421, 1.558, 14.439], [2.386, 10.079, 16.508]]}, "structure_after_r2SCAN": {"cell_angstrom": [10.5, 10.5, 31.0], "elements": "O O Si Si Si Si O Si O O O Si O O O O O O O O Si Si Si Si O O O O O O O Si O O O O O O Si O Si O O O Si Si Si Si O O Si Si Si O O O Si O O O O O O Si Si Si O O O O O O Hf O O O Hf O Hf O O Hf Hf O Hf O O O O Hf O Hf Hf O O O O O O O O O O O O O O O O Hf O O Hf Hf O Hf O O O O Hf Hf Hf O Hf Hf Hf Hf O O O O O O Hf O O O O Hf Hf O O Hf Sm Sm O O O Sm Sm O O O O Sm Sm O O O O O O O Sm Sm O Sm Sm O O Sm Sm O", "tags": "010000111110011101010010010000100010011011011011111011111011000100110000112111222221222122211122112221212111111212222112121212211211222112112121111111111111111111111111111111", "positions_angstrom": [[1.488, 1.186, 7.259], [3.573, 1.405, 10.276], [5.208, 3.607, 6.603], [2.001, 6.512, 8.824], [0.108, 1.765, 7.954], [2.524, 10.424, 7.033], [9.722, 2.862, 11.667], [6.087, 1.805, 13.499], [3.64, 3.352, 11.945], [8.53, 0.79, 10.48], [5.428, 1.384, 12.094], [10.142, 4.735, 8.253], [2.964, 9.984, 8.552], [0.685, 5.633, 15.552], [4.479, 9.589, 10.563], [8.864, 1.279, 16.337], [0.076, 7.246, 5.46], [6.911, 5.944, 14.942], [6.92, 10.474, 6.472], [6.95, 9.289, 11.206], [5.449, 0.636, 6.806], [6.545, 5.991, 6.745], [4.012, 4.499, 13.003], [3.738, 6.014, 6.468], [5.057, 3.62, 8.22], [6.533, 3.874, 10.398], [7.717, 6.801, 5.989], [5.443, 2.107, 6.126], [2.614, 6.814, 5.635], [1.752, 9.341, 6.101], [2.559, 7.1, 10.23], [5.653, 4.68, 9.283], [9.348, 0.839, 7.444], [1.266, 7.563, 7.828], [9.466, 8.905, 10.948], [9.539, 5.99, 7.433], [3.376, 6.123, 8.053], [0.944, 8.496, 12.754], [9.62, 4.484, 11.228], [9.103, 8.836, 6.574], [5.452, 8.878, 11.616], [0.318, 1.73, 9.537], [10.342, 3.314, 7.473], [9.287, 9.814, 13.589], [6.881, 4.195, 11.936], [9.23, 7.217, 6.389], [3.834, 1.754, 11.84], [10.194, 9.447, 12.34], [4.407, 5.204, 10.114], [9.291, 4.471, 9.618], [9.96, 1.468, 10.863], [4.172, 0.146, 9.431], [3.9, 6.47, 10.917], [8.24, 5.042, 11.951], [0.35, 5.277, 11.781], [9.092, 3.97, 15.033], [10.025, 4.711, 16.188], [7.96, 9.428, 8.669], [0.251, 0.478, 11.872], [6.885, 0.777, 14.389], [6.523, 4.466, 6.177], [3.907, 4.44, 6.04], [3.986, 0.092, 6.286], [8.198, 9.692, 10.277], [1.427, 7.761, 6.211], [8.323, 10.082, 7.242], [5.641, 4.844, 12.775], [3.379, 5.906, 12.342], [5.176, 6.732, 6.278], [1.083, 5.178, 8.864], [6.45, 5.825, 8.395], [5.37, 0.556, 8.425], [7.023, 0.887, 20.882], [5.599, 5.244, 21.662], [7.12, 3.929, 23.46], [8.976, 4.938, 21.632], [3.449, 1.543, 21.078], [7.473, 8.413, 16.36], [7.121, 7.71, 24.839], [0.126, 6.463, 23.257], [3.621, 3.935, 23.469], [5.371, 5.046, 23.743], [3.619, 7.713, 24.845], [8.498, 9.899, 21.29], [5.371, -0.199, 23.752], [0.121, 3.934, 23.469], [8.87, 1.164, 25.232], [4.647, 1.404, 16.876], [1.87, 1.169, 25.239], [3.62, 2.465, 24.863], [5.371, 1.166, 25.229], [8.465, 7.488, 17.76], [7.092, 3.991, 21.167], [5.662, 2.408, 21.133], [1.871, 8.861, 25.276], [1.87, 3.613, 25.282], [4.847, 6.572, 16.604], [1.751, 7.306, 20.923], [8.867, 3.609, 25.281], [0.123, 9.188, 23.459], [3.613, 1.216, 23.276], [1.609, 5.509, 18.941], [1.869, 6.419, 25.222], [3.455, 3.283, 19.885], [7.119, 1.211, 23.274], [0.86, 1.51, 14.936], [1.494, 2.113, 20.713], [3.026, 3.945, 17.174], [2.241, -0.151, 21.684], [3.532, -0.107, 17.627], [8.484, 2.361, 21.182], [3.609, 6.464, 23.259], [5.072, 7.506, 18.361], [0.122, 7.711, 24.844], [5.373, 8.857, 25.271], [1.871, -0.193, 23.757], [7.121, 9.184, 23.453], [7.107, 4.185, 19.282], [4.957, 9.037, 13.134], [3.619, 9.188, 23.459], [9.947, 9.652, 19.72], [0.12, 2.464, 24.864], [0.274, 5.978, 20.423], [8.872, 6.414, 25.211], [-0.049, 3.013, 21.482], [8.871, 5.045, 23.743], [1.87, 5.051, 23.748], [2.78, 8.909, 20.371], [5.639, 10.108, 21.638], [5.374, 3.611, 25.282], [1.316, 9.65, 19.202], [9.567, 7.451, 19.762], [5.369, 6.417, 25.21], [0.122, 1.216, 23.276], [7.12, 2.462, 24.86], [6.973, 7.71, 19.097], [-0.176, 3.891, 19.694], [8.869, 8.854, 25.269], [4.585, 7.799, 20.497], [7.044, 4.101, 15.0], [8.872, -0.199, 23.752], [4.55, 5.627, 18.85], [7.119, 6.458, 23.255], [1.683, 3.342, 18.701], [6.814, 0.332, 16.696], [6.679, 7.977, 21.356], [2.09, 1.574, 17.77], [1.462, 4.706, 21.653], [5.228, 7.327, 11.175], [2.668, 6.173, 16.824], [5.74, 7.776, 15.051], [9.518, 9.159, 17.818], [5.144, 9.258, 17.04], [9.86, 1.003, 19.06], [3.189, 8.267, 18.337], [1.377, 6.27, 13.509], [3.504, 5.612, 20.787], [9.088, 5.652, 17.15], [6.982, 1.098, 18.906], [3.852, 0.257, 19.648], [5.212, 2.848, 14.387], [0.162, 3.527, 17.118], [3.106, 4.478, 14.322], [6.849, 3.297, 16.735], [5.113, 3.463, 18.248], [2.907, 2.375, 15.45], [2.874, 7.451, 14.771], [2.668, 9.496, 13.908], [0.349, 0.395, 16.932], [3.081, 1.084, 13.07], [7.285, 2.924, 12.972], [8.657, 2.791, 18.28], [9.364, 1.537, 14.134], [2.416, 10.107, 16.008]]}, "notes_on_the_results": {"known_limit": "Where our DFT code holds a lanthanide's 4f shell in the core, it uses pslibrary's PAW files with an added f projector. That projector was set by agreement with VASP, so a repeat in VASP isn't wholly independent. "}, "run_times": ["melt and quench of 2 cells with the learned potential PET-MAD, 64 runs (174 atoms): 2,109 to 6,602 s each on 4 vCPUs (AMD EPYC, Intel Xeon).", "r²SCAN relaxation in our DFT code, 126 runs (174 atoms): 210 to 1,578 s each on 16 vCPUs (AMD EPYC, Intel Xeon).", "HSE06 single point in our DFT code, 4 runs (174 atoms): 785 to 1,140 s each on 16 vCPUs (AMD EPYC, Intel Xeon)."]}